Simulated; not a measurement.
{"step": "CC(O)CHC(CF2)O* → CHC(CF2)O* + CCO*", "face": "Cu(111)", "about": "Part of a network of reactions for the thermal atomic layer deposition of Cu on itself. The slab was cut from the crystal at rev-vdW-DF2's lattice (a = 3.608 Å), and is 6.2 Å thick, with its lowest 50% of atoms held. In rev-vdW-DF2's tests of this slab with Cl, CO and an adatom, a finer k-mesh than the energies' moved an energy of adsorption by up to 0.02 eV (1.4%), a wider cell (where the site was the same) by 0.03 eV (2.2%), and more held layers by 0.04 eV (3.0%), where the percentages are of those energies' mean size.", "method": "Plane-wave PAW DFT in our DFT code. rev-vdW-DF2 made the structures and vibrations, from starts that learned potentials proposed, and r²SCAN+rVV10, optB88-vdW and RPBE are single points on those structures. optB88-vdW is close kin to rev-vdW-DF2, so their agreement shows little, and RPBE has no dispersion, so it binds large fragments too weakly. A star marks what is adsorbed. Each fragment is alone in its cell on a clean face, where a film that grows is crowded and rough. Energies are electronic, with no zero-point energy unless they say so. The slab is Cu64, with its lowest 32 atoms held, in a cell of 0.90 nm² by 25 Å, with a dipole correction. Its k-mesh is 2×2 shifted for structures and 4×4 shifted for energies, which are extrapolated from a Gaussian smearing of 0.2 eV. Each energy had a search for lower electronic states. rev-vdW-DF2's also tested for a magnet, and the other methods have spin only where it found one. Wavenumbers are with the slab held still, so by the reduced mass the stretch of a bond to one of its atoms is too low, by up to about half where that atom is much the lighter. Reactants and products are each at their lowest found, and apart, from runs that aren't among those timed here. Atoms count as bonded within 1.22 times the sum of their covalent radii plus 0.1 Å, and hollows of different stacking aren't told apart.", "search": "The learned potential PET-MAD began 18 scans and 40 guesses with the bonds half made, and refined the lowest, which it also tried at 24 other places. Another learned potential climbed from 32 copies of the lowest tops. DFT tried 4 of the lowest paths, and a lower one may exist. Moves between sites and conformers are taken to be faster than the step. One calculator jumped between all these structures, which is the likely cause of any warning on its trajectory's energy.", "known_errors": ["Against 15 barriers of small molecules on Ru, Rh, Ir and NiAl, derived from measurements (three are those of functionals that match molecular beams, one of them RPBE), the mean absolute error was 0.41 eV (46% of the mean size) in rev-vdW-DF2, 0.50 (55%) in r²SCAN+rVV10, 0.35 (39%) in optB88-vdW and 0.16 (18%) in RPBE. On average rev-vdW-DF2 put the 7 from the gas 0.56 eV (77%) too low, the 5 splittings on the surface 0.29 eV (31%) too low and the 3 recombinations 0.28 eV (22%) too high. In rev-vdW-DF2, 29 differences between them of over 0.2 eV (0.87 on average) were 58% off, and 86% had the right sign. So rev-vdW-DF2 missed our pass mark (0.2 eV and 25%, with differences under 50% off and 85% right in sign). RPBE met it. Trends between faces are barely tested. No measured case had a halogen, a precursor or a large ligand, or was on Mo or a silicide.", "A random 162 steps were searched again on PET-MAD alone, about three times as hard and from another seed. In rev-vdW-DF2 its top was over 0.1 eV lower (about 14% of a typical barrier) in 24, and that much higher in 11. Only 10 of the lower ones were converged saddles that lead to the products, and those were at most 0.5 eV lower.", "As a test of the program alone, VASP made r²SCAN+rVV10 single points on the same structures for 1099 steps of smaller fragments without spin. Its barriers differed from our DFT code's by a mean 0.004 eV (0.6% of their mean size), and by at most 0.03."], "outcome": "The top is a saddle that was converged on DFT's forces, with a negative curvature along its mode. DFT relaxations from its two sides gave the structures before and after it. Those could stop at 0.05 eV/Å, so either may be a shelf and no true minimum.", "top_above_the_reactants_eV": {"rev-vdW-DF2": 0.79, "r²SCAN+rVV10": 0.73, "optB88-vdW": 0.81, "RPBE": 0.84, "range": "0.11 eV, 14% of their mean size (0.08 eV without RPBE)"}, "reaction_energy_eV": {"rev-vdW-DF2": -0.22, "r²SCAN+rVV10": -0.25, "optB88-vdW": -0.23, "RPBE": -0.57, "range": "0.35 eV, 110% of their mean size (0.03 eV without RPBE)", "signs": "agree"}, "rates": {"about": "By transition-state theory, at kT/h over the highest in free energy of the top and the two sides, with no tunnelling, diffusion or count of equivalent paths. Where two fragments meet, a constant is per site, and is to be multiplied by both coverages. The adsorbate's atoms vibrate harmonically on a rigid slab, with imaginary modes and those under 50 cm⁻¹ raised to that, which understates the entropy of what is loosely bound.", "°C": [200, 300, 400], "forward": {"rev-vdW-DF2_zero_point_change_to_the_top_eV": -0.08, "rev-vdW-DF2_prefactor_over_the_top_at_300_°C_per_s": "1.4e+13", "log10_rate_constant_per_s": {"rev-vdW-DF2": [5.4, 6.8, 7.9], "r²SCAN+rVV10": [6.1, 7.4, 8.3], "optB88-vdW": [5.2, 6.7, 7.7], "RPBE": [4.9, 6.4, 7.5], "range": [1.2, 1.0, 0.8], "range_without_RPBE": [0.9, 0.7, 0.6]}}, "backward": {"rev-vdW-DF2_zero_point_change_to_the_top_eV": -0.07, "rev-vdW-DF2_prefactor_over_the_top_at_300_°C_per_s": "6.3e+11", "log10_rate_constant_per_s": {"rev-vdW-DF2": [1.7, 3.5, 4.7], "r²SCAN+rVV10": [2.0, 3.7, 5.0], "optB88-vdW": [1.3, 3.2, 4.5], "RPBE": [-2.5, 0.0, 1.8], "range": [4.5, 3.7, 3.2], "range_without_RPBE": [0.7, 0.5, 0.5]}}}, "in_rev-vdW-DF2": {"apart": {"CC(O)CHC(CF2)O*": "C to 3 Cu; C to 1 Cu (×3); O to 1 Cu", "CHC(CF2)O*": "C to 2 Cu; O to 2 Cu", "CCO*": "C to 3 Cu"}, "along_the_path": {"before": {"eV_against_the_top_on_the_structures_mesh": -0.82, "parting_C2–C4_Å": 1.51, "bonded": "C to 3 Cu; C to 1 Cu (×2); O to 1 Cu"}, "top": {"eV_against_the_top_on_the_structures_mesh": 0.0, "parting_C2–C4_Å": 2.06, "bonded": "C to 3 Cu; C to 2 Cu; C to 1 Cu (×2); O to 2 Cu"}, "after": {"eV_against_the_top_on_the_structures_mesh": -0.87, "parting_C2–C4_Å": 4.27, "bonded": "C to 3 Cu; C to 2 Cu; C to 1 Cu (×2); O to 2 Cu"}}, "at_the_top": {"bonds_to_the_slab_Å": {"C1–Cu(s)": [1.92, 1.96, 1.97], "C4–Cu(s)": [2.09, 2.22], "C6–Cu(s)": [2.14], "O7–Cu(s)": [2.05, 2.13], "C8–Cu(s)": [2.23]}, "own_bonds_Å": {"C1–C2": 1.38, "C2–O3": 1.18, "C4–C6": 1.43, "C6–O7": 1.32, "C6–C8": 1.5, "C8–F9": 1.37, "C8–F10": 1.36}, "bader_charge_e": -1.51, "bader_charges_e": {"C1": -0.45, "C2": 0.97, "O3": -1.06, "C4": -0.3, "C6": 0.62, "O7": -1.08, "C8": 0.98, "F9": -0.64, "F10": -0.62}, "work_function_eV": {"clean": 5.02, "with_it": 5.74}, "d_band_centre_of_the_bonded_atoms_when_clean_eV": -2.44, "largest_move_of_a_slab_atom_Å": 0.26, "wavenumbers_cm-1": "371i 56 67 93 128 144 152 168 244 250 320 335 361 418 473 494 521 558 601 658 764 829 987 1037 1067 1101 1199 1277 1875 3004", "structure_Å": "C1 0.00 0.00 1.30; C2 0.48 0.53 2.48; O3 0.44 0.61 3.66; C4 2.07 1.60 1.74; H5 2.91 1.14 2.27; C6 1.94 3.02 1.89; O7 0.81 3.65 1.62; C8 3.11 3.93 2.13; F9 4.18 3.30 2.71; F10 2.81 5.01 2.90; Cu(s) -0.03 -1.62 0.20; Cu(s) -1.36 0.61 0.10; Cu(s) 1.36 0.62 0.03; Cu(s) 2.66 2.72 -0.09; Cu(s) 1.17 5.03 0.04; Cu(s) -0.14 2.83 0.00; Cu(s) 3.77 4.93 0.25"}}, "run_times": ["a search for a fragment's poses with the learned potential PET-MAD (74 atoms): 584 s on 16 vCPUs (Intel Xeon).", "a search for a step's saddles with the learned potential PET-MAD (74 atoms): 1,357 s on 16 vCPUs (Intel Xeon).", "rev-vdW-DF2 search for a saddle and its ends in our DFT code, with the learned potential PET-MAD choosing the steps, 2 runs (74 atoms): 529 to 1,984 s each on 16 vCPUs (AMD EPYC).", "rev-vdW-DF2 relaxation of a slab in our DFT code (64 atoms): 33 s on 16 vCPUs (AMD EPYC).", "rev-vdW-DF2 single point on a slab in our DFT code, with a search for lower electronic states, 3 runs (64 to 74 atoms): 22 to 518 s each on 16 vCPUs (AMD EPYC, Intel Xeon).", "r²SCAN+rVV10 single point on a slab in our DFT code, with a search for lower electronic states, 2 runs (64 to 74 atoms): 210 to 324 s each on 16 vCPUs (AMD EPYC, Intel Xeon).", "optB88-vdW single point on a slab in our DFT code, with a search for lower electronic states, 2 runs (64 to 74 atoms): 73 to 96 s each on 16 vCPUs (Intel Xeon).", "RPBE single point on a slab in our DFT code, with a search for lower electronic states, 2 runs (64 to 74 atoms): 50 to 72 s each on 16 vCPUs (AMD EPYC).", "searches for saddles and their ends with a learned potential, and not DFT (74 atoms): 32 s on one shared H100.", "rev-vdW-DF2 force constants of an adsorbate by finite differences in our DFT code, 2 runs (74 atoms): 476 to 668 s each on 16 vCPUs (AMD EPYC)."]}